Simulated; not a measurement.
{"formula": "LaPd2BiAs", "space_group": "P4/nmm", "property": "optical response and colour of a metal", "method": {"name": "r²SCAN", "program": "dft", "known_error": "In our tests on 21 metals, its reflectance near 633 nm missed the measured one by 4 percentage points in the median, but by 19 to 28 in copper, TiN and AuAl₂, and in an earlier test by 38 in VN."}, "notes": ["The spectrum is that of independent particles, without local fields or spin–orbit coupling. The free electrons' damping isn't calculated, but taken as 0.1 eV. The transitions between bands are smeared by 0.1 eV, and their lifetimes, which would smooth peaks and dips, are left out.", "A reflectance is a flat surface's at normal incidence, and the colour is that of its mirror reflection in daylight. They and ε are means over polarisations. The film is free-standing and has that mean ε, and the sunlight is AM1.5G. The sphere is far smaller than the wavelength, and a value for a range is a mean over photon energy. The dip is the lowest clear local minimum from 390 to 750 nm, and its place is only rough.", "r²SCAN misplaces the f levels of La, so the transitions from or to them are unreliable.", "The lowest plasmon is taken as the first energy at which ε₁ rises through zero with an ε₂ under 2, or under 5 if that zero is sharp. The strongest peak of energy loss can lie far higher. Over 8 eV ε₁ often grazes zero, so the plasmon can be many eV wide, and another zero could have counted. Its energy hasn't been tested against measurement."], "structure": {"origin_choice": 2, "cell": {"a": 4.671, "c": 10.221}, "sites": [["La", "2c", 0.25, 0.25, 0.2694], ["Pd", "2a", 0.75, 0.25, 0], ["Pd", "2c", 0.25, 0.25, 0.5952], ["Bi", "2c", 0.25, 0.25, 0.8609], ["As", "2b", 0.75, 0.25, 0.5]], "relaxed_in": "r²SCAN", "starting_structure": "a calculated one from the Open Quantum Materials Database"}, "values": {"unscreened_plasma_energy_of_free_electrons_eV": 3.78, "least_unscreened_plasma_energy_over_polarisations_eV": 2.61, "polarisation_of_plasmon_and_onset": "across c", "lowest_plasmon_eV": 11.55, "interband_onset_eV": null, "reflectance_percent": {"450 nm": 46, "550 nm": 49, "633 nm": 46, "650 nm": 45}, "permittivity_at_633_nm": {"ε1": 4.1, "ε2": 16}, "dip_in_reflectance": {"wavelength_nm": 700, "reflectance_percent": 44}, "interband_ε2": {"0.5 eV": 54, "0.75 eV": 46, "1 eV": 34, "1.25 eV": 21, "1.5 eV": 13, "2 eV": 16, "3 eV": 11, "5 eV": 8.1}, "colour_CIELAB": {"L*": 75, "a*": -4, "b*": 3, "C*": 5}, "sunlight_absorbed_by_an_opaque_piece_percent": 45, "daylight_through_a_10_nm_film_percent": 27, "width_of_hyperbolic_range_eV": 0.0, "absorption_of_a_small_sphere_in_water_um2_per_um3": {"400 to 700 nm": 18, "700 to 1350 nm": 7.7}, "mean_interband_ε2_from_800_to_2500_nm": 33}, "ground_state": {"method": "r²SCAN", "program": "dft", "energy_above_hull_meV_per_atom": 97, "magnetic_order": "none"}, "notes_on_the_results": {"notes": ["The free electrons' plasma energy is 3.78 eV (4.2 across c and 2.6 along c). The plasmon is given for light polarised across c, where the crystal conducts best. That polarisation's ε₁ first rises through zero at 1.67 eV, but with an ε₂ of 12 that is too damped to count as a plasmon. The lowest zero that is sharp, or has little loss, is the plasmon at 11.55 eV.", "Up to 8 eV, the mean ε₂ of the transitions between bands has a local peak of 17 at 2.2 eV. For light polarised across c, the ε₂ of the transitions between bands is already over 1 at 0.3 eV, the lowest energy that is looked at, so no onset is given. A clear window, in which it stays under 1 just above the plasmon, is looked for only where the plasmon lies under 5 eV.", "The absorption of a small sphere of it in water has no strong, clear peak between 0.5 and 5 eV, but rises to 53 μm² per μm³ by 5 eV. The sphere's plasmon needs ε₁ near −3.5 and a small ε₂.", "From 5.21 eV to 6.57 eV, ε₁ is negative for one polarisation and positive for another, and that is the widest of several such stretches. But to count as hyperbolic it has to be larger in size than ε₂ in both, and no such range is 0.05 eV wide. Within that stretch it comes nearest at 6.36 eV, where ε is −1.6 + 7.3i across c and 0.98 + 6.8i along c."]}, "run_times": {"this_property": ["r²SCAN single point with independent-particle optics (10 atoms, 294 k-points, 147-point k-mesh for the optics, 186 bands, k·p interpolation between the k-points): 2.8 min on 4 vCPUs (Intel Xeon)."]}}